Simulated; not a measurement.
{"formula": "Ta2SeS3", "space_group": "P-6m2", "property": "magnetic moments under pressure", "method": {"name": "r²SCAN+rVV10, from cells of slightly less and more volume with the shape and atoms relaxed, at 0 K", "program": "dft", "known_error": "In our tests of r²SCAN on three strongly magnetic metals, the net moment's fall with pressure was within 12% of the measured one in two of them, but three times too small in YFe₂, and in 29 crystals whose d ln m/d ln V was 1 or more, another meta-GGA found no magnetic order in half, and typically differed by a factor of two in the rest."}, "notes": ["Its molecules, chains or layers are only weakly bound to one another, so the modulus, and any slope per GPa, is rough.", "The values leave out spin–orbit coupling.", "The remaining notes are on the crystal's structure and ground state.", "The magnetic orders were compared without spin–orbit coupling, which is strong on Ta, and can change which is lowest."], "caution": "The crystal's structure or ground state is in some doubt; see the notes after the results.", "values": {"log_moment_slope_with_log_volume": 0.47, "hydrostatic_bulk_modulus_GPa": 39.9}, "structure": {"cell": {"a": 3.357, "c": 25.005}, "sites": [["Ta", "1a", 0, 0, 0], ["Ta", "1b", 0, 0, 0.5], ["Ta", "2h", "1/3", "2/3", 0.2456], ["Se", "2h", "1/3", "2/3", 0.4321], ["S", "2g", 0, 0, 0.1838], ["S", "2g", 0, 0, 0.3075], ["S", "2h", "1/3", "2/3", 0.0618]], "relaxed_in": "r²SCAN+rVV10", "starting_structure": "a calculated one from the Alexandria database"}, "ground_state": {"method": "r²SCAN+rVV10", "program": "dft", "energy_above_hull_meV_per_atom": 13, "magnetic_order": "ferromagnetic", "kind_of_order_is_decided_in_this_method": false}, "notes_on_the_results": {"notes": ["With 2% less and more volume (steps of 0.02 in ln V), and the shape and atoms relaxed, in the same magnetic order, the pressure changes by +0.89 and −0.70 GPa, which is a bulk modulus of 39.9 GPa. Each 1% of volume changes a by 0.13% and c by 0.74%.", "The integral of the spin density's size, which is 0.25 μB per atom, changes by −1.21% when squeezed and by +0.66% when stretched, so d ln m/d ln V is 0.47. The net moment changes by −0.015 and +0.007 μB per formula unit.", "The remaining notes are on the crystal's structure and ground state.", "The magnetic order is undecided, since the lowest states are too close to rank with confidence. DFT often gives a metal weak moments that the real one lacks, so this one's may not be real.", "Spin–orbit coupling takes the ground state's density of states at the Fermi level from 0.47 to 0.61 per eV per atom."]}, "run_times": {"this_property": ["r²SCAN+rVV10 relaxation in a fixed cell, 7 runs (12 atoms, 450 k-points, spin-polarised): from 27 s (1 step) to 61 s (4 steps) on 16 vCPUs (AMD EPYC), summing to 4.9 min."]}}